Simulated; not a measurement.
{"material": "amorphous Si₀.₉Al₀.₁O₁.₆₇N₀.₁₉ on InP", "family": "amorphous insulators on silicon, germanium and other cubic channels", "design": {"channel": "InP", "host": "Si", "guest": "Al", "share": 0.1, "nitrogen": 0.1}, "what": "one periodic stack of amorphous Si₀.₉Al₀.₁O₁.₆₇N₀.₁₉ and InP(001), with two interfaces", "formula": "Al6In48N12O107P40Si52", "method": "A stack is periodic, with two abrupt interfaces on InP(001), and has no native oxide, interlayer, hydrogen or fixed charge. Both of the channel's faces end in In. The insulator has just enough extra anions to take the electrons of the faces' cut bonds. The insulator was melted and quenched between the faces by the learned potential PET-MAD, with every mass set to 25 u, under restraints that keep the channel whole, its back bonds free of anions, the anions apart and the film unpolarised. Then r²SCAN relaxed it for up to about eight steps at one k-point, with the channel's inner planes held, and lined up the two sides by the potentials at their atoms. The insulator's edges are medians over 6 cells of the glass alone, which PET-MAD quenched and r²SCAN relaxed. They are from PBE0 with 1/ε∞ of exact exchange, in one snapshot of PET-MAD's zero-point and 300 K vibrations. The channel's edges are HSE06's at r²SCAN's lattice, with the valence edge raised as spin–orbit coupling raises r²SCAN's. The code is our DFT code, but for the channel's lattice and spin–orbit shift and the glass's ε∞, which are VASP's.", "check_against_measurements": {"summary": "This method failed its check, against internal photoemission from one group on 12 channels and photoemission from seven groups on silicon. Between channels, a change in the insulator's conduction edge over the channel's valence edge was 0.68 eV off (root mean square), where 0.5 was allowed and predicting no change gives 0.70. A change of insulator was 0.69 eV off for electrons, against 0.64, and 0.87 for holes, against 0.92. Without silica, both were about twice as far off as predicting no change. Against internal photoemission, the conduction edges of insulators other than silica lay 0.5 eV too low on silicon, on average, and 0.5 eV too high on germanium. Barriers for holes were 0.7 eV too high on average, and Al₂O₃'s and HfO₂'s on silicon 0.9 to 2.3 eV too high. Nine of the alloy channels weren't compared, SiGe among them. The channel's gap, which the barrier for electrons subtracts, is unchecked, as are the density, the permittivity and the bonds.", "properties": {}}, "caveats": ["The potential feels no long-range field, and it sets where the ions near the interface end up, and so the interface's dipole. Melting eight pairs again in r²SCAN moved their mean barriers by up to 0.7 eV, and the standard errors leave that out.", "A stack has a gap if r²SCAN gives it over 0.3 eV at its one k-point. The others are averaged in, and the mean is unsound if they are the majority.", "By our own rule, a cell is partly crystallised if its cations' strongest Bragg peak is over half a perfect crystal's. Glassy ones have 0.15 to 0.4 of it, and some lie between.", "The hybrid's gaps of these glasses can miss those of real films by about 2 eV either way. Silica's is 9.9 eV against a measured 8.9 (Afanas'ev and Stesmans, 2000)."], "this_stack": {"electron_barrier_ev": 4.836, "hole_barrier_ev": 1.93, "r2scan_gap_at_one_k_point_ev": 0.232}, "mean_of_all_stacks": {"electron_barrier_ev": 4.374, "hole_barrier_ev": 2.39, "percent_with_a_gap": 50.0}, "partly_crystallised": false, "strongest_bragg_peak_of_the_cations": 0.16, "mean_atom_of_the_channel_faces": {"bonds_to_insulator_anions": 2.188, "bonds_to_insulator_cations": 0.25, "bonds_along_the_face": 0.0, "share_with_under_four_bonds": 0.062}, "largest_force_left_ev_angstrom": 0.108, "quench_ps": 13.8, "structure_from_learned_potential": {"lattice_angstrom": [[11.81, 0.0, 0.0], [0.0, 11.81, 0.0], [0.0, 0.0, 33.589]], "sites_fractional": [["In", 0.0081, 0.0041, 0.448], ["In", 0.2168, 0.2867, 0.4547], ["In", 0.0134, 0.5371, 0.4406], ["In", 0.2466, 0.7446, 0.4165], ["In", 0.4775, 0.9866, 0.4415], ["In", 0.7351, 0.2532, 0.4351], ["In", 0.4931, 0.4901, 0.4417], ["In", 0.7164, 0.7415, 0.4392], ["P", 0.1112, 0.3818, 0.3969], ["P", 0.3574, 0.1394, 0.4058], ["P", 0.1183, 0.8919, 0.3919], ["P", 0.3832, 0.6078, 0.3864], ["P", 0.6188, 0.3781, 0.392], ["P", 0.8761, 0.1234, 0.4007], ["P", 0.6186, 0.8846, 0.3947], ["P", 0.8657, 0.6332, 0.3982], ["In", 0.9973, 0.2489, 0.3529], ["In", 0.256, 0.0102, 0.3525], ["In", 0.9968, 0.7531, 0.3518], ["In", 0.2423, 0.4903, 0.35], ["In", 0.4892, 0.2414, 0.3531], ["In", 0.7519, 0.0018, 0.3522], ["In", 0.5021, 0.752, 0.3504], ["In", 0.7541, 0.5028, 0.3509], ["P", 0.125, 0.125, 0.3076], ["P", 0.375, 0.375, 0.3076], ["P", 0.125, 0.625, 0.3076], ["P", 0.375, 0.875, 0.3076], ["P", 0.625, 0.125, 0.3076], ["P", 0.875, 0.375, 0.3076], ["P", 0.625, 0.625, 0.3076], ["P", 0.875, 0.875, 0.3076], ["In", 0.0, 0.0, 0.2637], ["In", 0.25, 0.25, 0.2637], ["In", 0.0, 0.5, 0.2637], ["In", 0.25, 0.75, 0.2637], ["In", 0.5, 0.0, 0.2637], ["In", 0.75, 0.25, 0.2637], ["In", 0.5, 0.5, 0.2637], ["In", 0.75, 0.75, 0.2637], ["P", 0.125, 0.375, 0.2197], ["P", 0.375, 0.125, 0.2197], ["P", 0.125, 0.875, 0.2197], ["P", 0.375, 0.625, 0.2197], ["P", 0.625, 0.375, 0.2197], ["P", 0.875, 0.125, 0.2197], ["P", 0.625, 0.875, 0.2197], ["P", 0.875, 0.625, 0.2197], ["In", 0.0, 0.25, 0.1758], ["In", 0.25, 0.0, 0.1758], ["In", 0.0, 0.75, 0.1758], ["In", 0.25, 0.5, 0.1758], ["In", 0.5, 0.25, 0.1758], ["In", 0.75, 0.0, 0.1758], ["In", 0.5, 0.75, 0.1758], ["In", 0.75, 0.5, 0.1758], ["P", 0.125, 0.125, 0.1318], ["P", 0.375, 0.375, 0.1318], ["P", 0.125, 0.625, 0.1318], ["P", 0.375, 0.875, 0.1318], ["P", 0.625, 0.125, 0.1318], ["P", 0.875, 0.375, 0.1318], ["P", 0.625, 0.625, 0.1318], ["P", 0.875, 0.875, 0.1318], ["In", 0.0044, 0.9993, 0.0886], ["In", 0.2464, 0.2572, 0.0892], ["In", 0.0097, 0.4901, 0.0914], ["In", 0.2576, 0.7489, 0.0869], ["In", 0.4958, 0.002, 0.0893], ["In", 0.7492, 0.2495, 0.088], ["In", 0.5002, 0.4974, 0.0866], ["In", 0.745, 0.7532, 0.0904], ["P", 0.1262, 0.3793, 0.0427], ["P", 0.3672, 0.1271, 0.0479], ["P", 0.1401, 0.8855, 0.0416], ["P", 0.3865, 0.6311, 0.0416], ["P", 0.6272, 0.3696, 0.0413], ["P", 0.8825, 0.1289, 0.0455], ["P", 0.6189, 0.8755, 0.0465], ["P", 0.8804, 0.6184, 0.0539], ["In", 0.0091, 0.246, 0.9986], ["In", 0.2292, 0.0457, 0.9958], ["In", 0.9913, 0.7599, 0.0155], ["In", 0.2412, 0.5205, 0.0009], ["In", 0.4785, 0.2508, 0.0003], ["In", 0.7622, 0.9898, 0.0095], ["In", 0.5445, 0.7282, 0.9978], ["In", 0.773, 0.4987, 0.0061], ["O", 0.5991, 0.8198, 0.5767], ["O", 0.9615, 0.8602, 0.8582], ["O", 0.3273, 0.4433, 0.4649], ["O", 0.3151, 0.8944, 0.9076], ["Si", 0.6598, 0.9083, 0.8179], ["O", 0.3928, 0.9816, 0.6426], ["O", 0.2451, 0.9134, 0.6961], ["O", 0.3389, 0.188, 0.7913], ["Si", 0.6192, 0.4871, 0.6685], ["Si", 0.2589, 0.7336, 0.5935], ["Si", 0.8691, 0.8516, 0.6367], ["O", 0.6637, 0.8054, 0.8492], ["Si", 0.0695, 0.6866, 0.9304], ["O", 0.7168, 0.4883, 0.831], ["Si", 0.8938, 0.9783, 0.8496], ["O", 0.0816, 0.4986, 0.6485], ["N", 0.8795, 0.3916, 0.8863], ["Si", 0.6216, 0.8288, 0.6225], ["O", 0.1095, 0.112, 0.4811], ["Al", 0.1999, 0.5669, 0.6671], ["Si", 0.3823, 0.5129, 0.6035], ["O", 0.9601, 0.9566, 0.7546], ["Si", 0.8802, 0.8561, 0.5003], ["Si", 0.6211, 0.5373, 0.7998], ["O", 0.5196, 0.5757, 0.6804], ["Si", 0.6279, 0.517, 0.5749], ["Al", 0.642, 0.5488, 0.9313], ["O", 0.1383, 0.7362, 0.5684], ["O", 0.2981, 0.4242, 0.9151], ["O", 0.6763, 0.4012, 0.555], ["O", 0.9179, 0.3563, 0.6277], ["Si", 0.3874, 0.312, 0.8061], ["Si", 0.8893, 0.2947, 0.7917], ["O", 0.6705, 0.6162, 0.8884], ["O", 0.3943, 0.2871, 0.6917], ["Si", 0.6302, 0.3229, 0.5187], ["Si", 0.001, 0.0701, 0.778], ["Si", 0.4505, 0.3012, 0.6482], ["O", 0.7164, 0.4682, 0.701], ["Si", 0.8222, 0.1676, 0.7228], ["O", 0.9779, 0.0603, 0.8264], ["O", 0.7091, 0.0281, 0.9547], ["Si", 0.3712, 0.1635, 0.9214], ["O", 0.373, 0.0867, 0.9607], ["Si", 0.4998, 0.7127, 0.6888], ["Al", 0.8164, 0.1225, 0.5208], ["O", 0.5139, 0.7768, 0.646], ["O", 0.7926, 0.7842, 0.9114], ["Al", 0.5509, 0.2577, 0.8802], ["O", 0.7367, 0.2422, 0.4977], ["O", 0.3875, 0.3858, 0.7647], ["O", 0.1313, 0.0179, 0.8948], ["O", 0.9431, 0.1851, 0.532], ["O", 0.8023, 0.8103, 0.7418], ["N", 0.4669, 0.2743, 0.9298], ["O", 0.8029, 0.2189, 0.9352], ["O", 0.3179, 0.7018, 0.807], ["Si", 0.033, 0.8219, 0.5754], ["O", 0.6095, 0.7587, 0.7108], ["Si", 0.8597, 0.9225, 0.7244], ["Si", 0.8097, 0.7415, 0.9562], ["Si", 0.0842, 0.4446, 0.5263], ["O", 0.4964, 0.2926, 0.8337], ["Si", 0.4123, 0.4078, 0.9399], ["Si", 0.4568, 0.7398, 0.4754], ["O", 0.8418, 0.8391, 0.9894], ["O", 0.112, 0.4312, 0.8756], ["O", 0.5616, 0.0616, 0.4879], ["Si", 0.0965, 0.0744, 0.5985], ["O", 0.5689, 0.3678, 0.6544], ["O", 0.8949, 0.2053, 0.6845], ["Si", 0.0771, 0.1878, 0.5215], ["N", 0.6696, 0.6504, 0.7793], ["O", 0.7644, 0.7894, 0.4934], ["Si", 0.7443, 0.7164, 0.8711], ["Si", 0.5606, 0.0939, 0.5342], ["N", 0.4759, 0.0199, 0.5656], ["N", 0.4923, 0.5363, 0.5766], ["O", 0.8455, 0.3982, 0.763], ["O", 0.3834, 0.7418, 0.7113], ["Si", 0.2251, 0.1801, 0.7654], ["O", 0.6378, 0.1205, 0.8911], ["O", 0.4404, 0.7584, 0.952], ["O", 0.2006, 0.5241, 0.5249], ["O", 0.0335, 0.6533, 0.886], ["O", 0.214, 0.2831, 0.7348], ["O", 0.5061, 0.8327, 0.5044], ["O", 0.9711, 0.8405, 0.4645], ["N", 0.1281, 0.3163, 0.5082], ["Si", 0.5397, 0.0229, 0.8786], ["Si", 0.0083, 0.3442, 0.868], ["O", 0.853, 0.6794, 0.8442], ["Si", 0.2619, 0.9441, 0.6498], ["Si", 0.1971, 0.7686, 0.8056], ["O", 0.4954, 0.5584, 0.8231], ["O", 0.5035, 0.5069, 0.938], ["Si", 0.8959, 0.2243, 0.6367], ["O", 0.2034, 0.8134, 0.7605], ["Si", 0.1864, 0.8932, 0.8908], ["O", 0.9167, 0.3755, 0.9717], ["O", 0.2938, 0.5697, 0.8626], ["O", 0.2774, 0.478, 0.6998], ["O", 0.3692, 0.3849, 0.6213], ["Si", 0.8338, 0.3538, 0.9329], ["O", 0.1873, 0.0496, 0.6339], ["O", 0.4388, 0.7321, 0.8726], ["Si", 0.2493, 0.7857, 0.7155], ["O", 0.0351, 0.2272, 0.8929], ["O", 0.3668, 0.6468, 0.492], ["O", 0.4822, 0.1799, 0.6277], ["O", 0.3587, 0.7807, 0.5664], ["O", 0.9862, 0.4965, 0.4977], ["O", 0.7839, 0.9653, 0.8211], ["O", 0.433, 0.1091, 0.8818], ["O", 0.8593, 0.9968, 0.4977], ["Si", 0.3947, 0.639, 0.8401], ["O", 0.6809, 0.5324, 0.6265], ["O", 0.5586, 0.6602, 0.4565], ["N", 0.1379, 0.0831, 0.7728], ["O", 0.936, 0.8125, 0.5417], ["O", 0.5307, 0.9156, 0.9069], ["Si", 0.9813, 0.7254, 0.8481], ["N", 0.0996, 0.1297, 0.965], ["N", 0.7004, 0.6515, 0.972], ["O", 0.1754, 0.6902, 0.6945], ["O", 0.2477, 0.2012, 0.9073], ["O", 0.1482, 0.6137, 0.9597], ["O", 0.1957, 0.8534, 0.8448], ["O", 0.998, 0.3278, 0.8199], ["Si", 0.3196, 0.3678, 0.7219], ["Si", 0.2661, 0.5558, 0.4846], ["Si", 0.7576, 0.0991, 0.9185], ["O", 0.8968, 0.5742, 0.6146], ["O", 0.7803, 0.0364, 0.7193], ["O", 0.7204, 0.6168, 0.5657], ["O", 0.7736, 0.1873, 0.6198], ["Si", 0.9892, 0.4689, 0.6161], ["O", 0.0663, 0.9542, 0.5781], ["Al", 0.7317, 0.0566, 0.6045], ["O", 0.7316, 0.4378, 0.9486], ["Si", 0.7595, 0.3812, 0.8549], ["O", 0.6981, 0.0786, 0.5522], ["O", 0.1461, 0.1473, 0.5615], ["Si", 0.6761, 0.7632, 0.7527], ["O", 0.6631, 0.3472, 0.8864], ["N", 0.9104, 0.1785, 0.7636], ["O", 0.8501, 0.0356, 0.8914], ["O", 0.9951, 0.1442, 0.6189], ["O", 0.5438, 0.231, 0.5378], ["O", 0.6164, 0.4276, 0.7687], ["O", 0.2341, 0.8284, 0.6273], ["Si", 0.2472, 0.445, 0.8707], ["O", 0.834, 0.9579, 0.6099], ["O", 0.387, 0.8247, 0.4446], ["O", 0.9762, 0.7875, 0.6177], ["O", 0.0415, 0.4461, 0.572], ["O", 0.1744, 0.6172, 0.4543], ["O", 0.9457, 0.6869, 0.9569], ["Si", 0.4814, 0.0468, 0.6153], ["O", 0.3666, 0.3935, 0.986], ["O", 0.5627, 0.9956, 0.8333], ["O", 0.2892, 0.3621, 0.8358], ["O", 0.7146, 0.2541, 0.729], ["Si", 0.4304, 0.8184, 0.9098], ["Al", 0.4747, 0.8606, 0.5537], ["Si", 0.1235, 0.143, 0.9151], ["N", 0.2847, 0.605, 0.6181], ["O", 0.0726, 0.7063, 0.8125], ["Si", 0.7215, 0.3887, 0.741], ["O", 0.7877, 0.2767, 0.8247], ["O", 0.1196, 0.8146, 0.9244], ["N", 0.7514, 0.7613, 0.6331], ["O", 0.62, 0.8751, 0.7746], ["Si", 0.7771, 0.6335, 0.6097], ["O", 0.6116, 0.9823, 0.6289], ["O", 0.5833, 0.396, 0.4829], ["O", 0.9054, 0.8902, 0.6806]]}, "structure_after_r2scan": {"lattice_angstrom": [[11.81, 0.0, 0.0], [0.0, 11.81, 0.0], [0.0, 0.0, 33.589]], "sites_fractional": [["In", 0.0068, 0.0014, 0.4473], ["In", 0.222, 0.2814, 0.4534], ["In", 0.0137, 0.5323, 0.4403], ["In", 0.2465, 0.7422, 0.4156], ["In", 0.4813, 0.9827, 0.4427], ["In", 0.7325, 0.2528, 0.4355], ["In", 0.4964, 0.4886, 0.442], ["In", 0.7186, 0.742, 0.4391], ["P", 0.1125, 0.3789, 0.3966], ["P", 0.3604, 0.1368, 0.4062], ["P", 0.1188, 0.8909, 0.3914], ["P", 0.3844, 0.606, 0.3859], ["P", 0.619, 0.3777, 0.3915], ["P", 0.8752, 0.1239, 0.4008], ["P", 0.62, 0.8843, 0.3944], ["P", 0.8661, 0.6308, 0.398], ["In", 0.9965, 0.2481, 0.3529], ["In", 0.2572, 0.0102, 0.3528], ["In", 0.9961, 0.752, 0.3522], ["In", 0.2417, 0.4894, 0.3501], ["In", 0.489, 0.2407, 0.3534], ["In", 0.7528, 0.0025, 0.3525], ["In", 0.5023, 0.7519, 0.3507], ["In", 0.7539, 0.5022, 0.3508], ["P", 0.125, 0.125, 0.3076], ["P", 0.375, 0.375, 0.3076], ["P", 0.125, 0.625, 0.3076], ["P", 0.375, 0.875, 0.3076], ["P", 0.625, 0.125, 0.3076], ["P", 0.875, 0.375, 0.3076], ["P", 0.625, 0.625, 0.3076], ["P", 0.875, 0.875, 0.3076], ["In", 0.0, 0.0, 0.2637], ["In", 0.25, 0.25, 0.2637], ["In", 0.0, 0.5, 0.2637], ["In", 0.25, 0.75, 0.2637], ["In", 0.5, 0.0, 0.2637], ["In", 0.75, 0.25, 0.2637], ["In", 0.5, 0.5, 0.2637], ["In", 0.75, 0.75, 0.2637], ["P", 0.125, 0.375, 0.2197], ["P", 0.375, 0.125, 0.2197], ["P", 0.125, 0.875, 0.2197], ["P", 0.375, 0.625, 0.2197], ["P", 0.625, 0.375, 0.2197], ["P", 0.875, 0.125, 0.2197], ["P", 0.625, 0.875, 0.2197], ["P", 0.875, 0.625, 0.2197], ["In", 0.0, 0.25, 0.1758], ["In", 0.25, 0.0, 0.1758], ["In", 0.0, 0.75, 0.1758], ["In", 0.25, 0.5, 0.1758], ["In", 0.5, 0.25, 0.1758], ["In", 0.75, 0.0, 0.1758], ["In", 0.5, 0.75, 0.1758], ["In", 0.75, 0.5, 0.1758], ["P", 0.125, 0.125, 0.1318], ["P", 0.375, 0.375, 0.1318], ["P", 0.125, 0.625, 0.1318], ["P", 0.375, 0.875, 0.1318], ["P", 0.625, 0.125, 0.1318], ["P", 0.875, 0.375, 0.1318], ["P", 0.625, 0.625, 0.1318], ["P", 0.875, 0.875, 0.1318], ["In", 0.0046, 0.9984, 0.0877], ["In", 0.2478, 0.2562, 0.0882], ["In", 0.0104, 0.4892, 0.0905], ["In", 0.2585, 0.7476, 0.0862], ["In", 0.4967, 0.0007, 0.0887], ["In", 0.7503, 0.2486, 0.0873], ["In", 0.5004, 0.496, 0.0857], ["In", 0.7468, 0.7513, 0.0896], ["P", 0.1265, 0.3771, 0.0413], ["P", 0.3686, 0.1257, 0.0463], ["P", 0.1402, 0.8841, 0.0402], ["P", 0.3864, 0.6288, 0.04], ["P", 0.628, 0.3684, 0.0399], ["P", 0.8827, 0.1272, 0.044], ["P", 0.6187, 0.8723, 0.0454], ["P", 0.8821, 0.6174, 0.0521], ["In", 0.0097, 0.2432, 0.9961], ["In", 0.2303, 0.0427, 0.994], ["In", 0.9927, 0.7578, 0.0127], ["In", 0.2425, 0.5161, 0.9985], ["In", 0.4805, 0.2483, 0.9983], ["In", 0.7623, 0.986, 0.008], ["In", 0.5455, 0.7249, 0.9957], ["In", 0.7743, 0.4972, 0.0038], ["O", 0.6045, 0.8169, 0.574], ["O", 0.9623, 0.8551, 0.8567], ["O", 0.3291, 0.4413, 0.4624], ["O", 0.3156, 0.8884, 0.9055], ["Si", 0.6599, 0.9019, 0.8162], ["O", 0.398, 0.976, 0.6414], ["O", 0.2472, 0.9092, 0.6941], ["O", 0.3396, 0.1836, 0.79], ["Si", 0.6229, 0.4824, 0.6675], ["Si", 0.2644, 0.7292, 0.5915], ["Si", 0.8735, 0.8463, 0.6353], ["O", 0.6624, 0.7978, 0.8471], ["Si", 0.069, 0.6818, 0.9281], ["O", 0.716, 0.4815, 0.8283], ["Si", 0.8942, 0.9731, 0.8483], ["O", 0.0859, 0.4957, 0.6465], ["N", 0.879, 0.3865, 0.8841], ["Si", 0.626, 0.8231, 0.62], ["O", 0.1123, 0.1086, 0.4789], ["Al", 0.2047, 0.5622, 0.6652], ["Si", 0.387, 0.5078, 0.6016], ["O", 0.9622, 0.9497, 0.7537], ["Si", 0.881, 0.8525, 0.4994], ["Si", 0.6206, 0.5313, 0.7969], ["O", 0.524, 0.5717, 0.679], ["Si", 0.6312, 0.5123, 0.5743], ["Al", 0.6423, 0.5438, 0.9293], ["O", 0.144, 0.7334, 0.5661], ["O", 0.2977, 0.419, 0.9135], ["O", 0.6824, 0.3972, 0.5546], ["O", 0.9225, 0.3513, 0.6267], ["Si", 0.3874, 0.3076, 0.8047], ["Si", 0.8902, 0.2876, 0.7903], ["O", 0.6731, 0.6087, 0.8863], ["O", 0.3977, 0.2819, 0.6902], ["Si", 0.6345, 0.3196, 0.5188], ["Si", 0.0033, 0.0637, 0.7769], ["Si", 0.4542, 0.2968, 0.6469], ["O", 0.7215, 0.4616, 0.6992], ["Si", 0.826, 0.1606, 0.7211], ["O", 0.9779, 0.0556, 0.8252], ["O", 0.7084, 0.0241, 0.9533], ["Si", 0.3722, 0.1571, 0.9198], ["O", 0.3733, 0.0788, 0.9586], ["Si", 0.5041, 0.7094, 0.6865], ["Al", 0.8199, 0.119, 0.5206], ["O", 0.5181, 0.7689, 0.6427], ["O", 0.7919, 0.7793, 0.9091], ["Al", 0.5511, 0.2522, 0.8783], ["O", 0.7408, 0.2389, 0.4979], ["O", 0.3872, 0.3813, 0.7632], ["O", 0.1322, 0.0131, 0.8932], ["O", 0.9476, 0.1809, 0.5301], ["O", 0.804, 0.8036, 0.7405], ["N", 0.467, 0.2689, 0.9281], ["O", 0.8037, 0.2141, 0.9338], ["O", 0.3184, 0.6958, 0.8051], ["Si", 0.0382, 0.8182, 0.5736], ["O", 0.6133, 0.7591, 0.7078], ["Si", 0.8627, 0.9152, 0.7234], ["Si", 0.8096, 0.738, 0.9539], ["Si", 0.0874, 0.4403, 0.5253], ["O", 0.4963, 0.2885, 0.8323], ["Si", 0.4125, 0.4027, 0.938], ["Si", 0.4571, 0.7389, 0.4736], ["O", 0.842, 0.8359, 0.987], ["O", 0.1118, 0.4264, 0.874], ["O", 0.5676, 0.0625, 0.4869], ["Si", 0.1018, 0.0705, 0.5963], ["O", 0.5721, 0.3642, 0.6526], ["O", 0.8999, 0.1969, 0.6827], ["Si", 0.0813, 0.184, 0.5197], ["N", 0.6667, 0.6432, 0.7757], ["O", 0.7636, 0.7871, 0.4936], ["Si", 0.7448, 0.7103, 0.8688], ["Si", 0.5651, 0.0914, 0.5338], ["N", 0.4786, 0.0166, 0.5643], ["N", 0.4952, 0.5298, 0.5734], ["O", 0.8472, 0.3912, 0.7615], ["O", 0.3872, 0.7393, 0.7085], ["Si", 0.2254, 0.174, 0.7643], ["O", 0.6393, 0.1149, 0.8892], ["O", 0.4409, 0.7525, 0.9498], ["O", 0.2038, 0.5195, 0.523], ["O", 0.0334, 0.6479, 0.8837], ["O", 0.2163, 0.2752, 0.7327], ["O", 0.5048, 0.8358, 0.5016], ["O", 0.9648, 0.8365, 0.4613], ["N", 0.13, 0.313, 0.5059], ["Si", 0.541, 0.0173, 0.8768], ["Si", 0.0083, 0.339, 0.8664], ["O", 0.8535, 0.6749, 0.8416], ["Si", 0.2667, 0.94, 0.6481], ["Si", 0.1984, 0.7639, 0.8036], ["O", 0.4949, 0.5515, 0.821], ["O", 0.5041, 0.5014, 0.9362], ["Si", 0.9012, 0.2192, 0.6353], ["O", 0.2064, 0.8079, 0.7584], ["Si", 0.1869, 0.8884, 0.8888], ["O", 0.9184, 0.3724, 0.969], ["O", 0.2941, 0.5648, 0.861], ["O", 0.2802, 0.4713, 0.6975], ["O", 0.3737, 0.3799, 0.6196], ["Si", 0.8338, 0.3493, 0.9308], ["O", 0.1933, 0.0454, 0.6313], ["O", 0.4397, 0.7264, 0.8705], ["Si", 0.2527, 0.7814, 0.7135], ["O", 0.0357, 0.2226, 0.8914], ["O", 0.3676, 0.645, 0.4896], ["O", 0.4865, 0.1756, 0.6263], ["O", 0.3637, 0.775, 0.5636], ["O", 0.9888, 0.4944, 0.4974], ["O", 0.784, 0.9588, 0.8201], ["O", 0.4349, 0.1044, 0.8801], ["O", 0.8618, 0.9934, 0.4968], ["Si", 0.3955, 0.6328, 0.8382], ["O", 0.6835, 0.5282, 0.6251], ["O", 0.5597, 0.6602, 0.4548], ["N", 0.1402, 0.0754, 0.7715], ["O", 0.9428, 0.8078, 0.5392], ["O", 0.5312, 0.9101, 0.9051], ["Si", 0.9818, 0.7208, 0.846], ["N", 0.101, 0.1264, 0.9633], ["N", 0.7008, 0.6478, 0.9699], ["O", 0.1801, 0.6862, 0.6918], ["O", 0.2491, 0.1952, 0.9054], ["O", 0.1467, 0.609, 0.9579], ["O", 0.1963, 0.8493, 0.8427], ["O", 0.9987, 0.3211, 0.8184], ["Si", 0.321, 0.3616, 0.7203], ["Si", 0.2677, 0.5527, 0.4828], ["Si", 0.7581, 0.0944, 0.9169], ["O", 0.9003, 0.5684, 0.612], ["O", 0.784, 0.0293, 0.7172], ["O", 0.723, 0.6122, 0.5641], ["O", 0.7795, 0.183, 0.6177], ["Si", 0.993, 0.4638, 0.6148], ["O", 0.0706, 0.951, 0.5755], ["Al", 0.7364, 0.0516, 0.6039], ["O", 0.7316, 0.4329, 0.9469], ["Si", 0.7588, 0.3755, 0.8527], ["O", 0.7016, 0.0749, 0.5516], ["O", 0.1519, 0.1427, 0.5591], ["Si", 0.6768, 0.7575, 0.7506], ["O", 0.6637, 0.3409, 0.8846], ["N", 0.9129, 0.1722, 0.762], ["O", 0.8512, 0.0299, 0.8903], ["O", 0.0004, 0.1409, 0.6162], ["O", 0.5468, 0.2283, 0.5373], ["O", 0.6169, 0.4194, 0.7661], ["O", 0.2403, 0.8256, 0.6247], ["Si", 0.2467, 0.4402, 0.869], ["O", 0.8391, 0.9533, 0.6087], ["O", 0.3878, 0.8224, 0.4421], ["O", 0.9808, 0.7835, 0.6156], ["O", 0.0458, 0.4392, 0.5708], ["O", 0.1753, 0.6133, 0.4524], ["O", 0.9451, 0.6832, 0.9546], ["Si", 0.4856, 0.0423, 0.6142], ["O", 0.3676, 0.3895, 0.9842], ["O", 0.5632, 0.9898, 0.8315], ["O", 0.2886, 0.3571, 0.8342], ["O", 0.7185, 0.2476, 0.7262], ["Si", 0.4308, 0.8128, 0.9076], ["Al", 0.4787, 0.8575, 0.5522], ["Si", 0.1244, 0.1383, 0.9133], ["N", 0.2894, 0.6005, 0.6157], ["O", 0.0735, 0.7024, 0.8104], ["Si", 0.7241, 0.3816, 0.7393], ["O", 0.7876, 0.2699, 0.8229], ["O", 0.1195, 0.8095, 0.9221], ["N", 0.756, 0.7564, 0.6306], ["O", 0.6215, 0.8699, 0.7727], ["Si", 0.781, 0.6282, 0.608], ["O", 0.6155, 0.977, 0.6272], ["O", 0.5898, 0.3905, 0.4817], ["O", 0.9093, 0.8822, 0.6795]]}, "definitions": "The barrier for holes is the channel's valence edge less the insulator's, and that for electrons is the insulator's conduction edge less the channel's. By our own rule, the glass's valence edge passes over one filled level for every 20 anions, which in oxides usually puts it 0.2 to 0.7 eV under the highest, and with nitrogen can put it further. Its conduction edge passes over up to as many empty levels that are spread over fewer than ten atoms.", "run_times": ["r²SCAN and HSE06 on the channel's crystal in our DFT code (8 atoms): 28 s on 16 vCPUs (AMD EPYC).", "melt, quench and vibrations of the glass with PET-MAD, 6 runs (117 atoms): 2,857 to 3,039 s each on 4 vCPUs (AMD EPYC).", "r²SCAN relaxation of the glass in our DFT code, 6 runs (117 atoms): 100 to 266 s each on 16 vCPUs (AMD EPYC, Intel Xeon).", "levels of the glass in our DFT code, once with HSE06 and twice with dielectric-dependent PBE0, 6 runs (117 atoms): 205 to 927 s each on 16 vCPUs (AMD EPYC, Intel Xeon).", "melt and quench of the insulator on the channel with PET-MAD, 10 runs (265 atoms): 880 to 2,311 s each on 16 vCPUs (AMD EPYC, Intel Xeon).", "r²SCAN relaxation of the stack in our DFT code, 10 runs (265 atoms): 203 to 427 s each on 16 vCPUs (AMD EPYC, Intel Xeon)."]}